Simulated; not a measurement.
{"formula": "CoCO3", "space_group": "R-3c", "property": "vacancy", "of": {"defect": "Co vacancy", "charge": 0}, "method": {"name": "r²SCAN+U (U = 2.3 eV on Co) supercell, relaxed in a fixed cell", "program": "dft", "known_error": ""}, "notes": ["It is in an antiferromagnetic supercell of 130 atoms that repeats every 10.9 Å.", "With a U, the energy of elemental Co has a shift that is fitted to measured formation enthalpies.", "In the compound the chemical potential of Co is at most its element's, and wherever it is lower, the vacancy costs less by as much.", "Only the neutral defect was calculated, though in a crystal with a gap a charged one may cost less.", "The remaining notes are on the crystal's structure and ground state.", "In our tests on oxides, the gap in r²SCAN with a U missed measured ones by 0.5 eV on average, and was about as often too wide as too narrow.", "r²SCAN+U can choose the wrong magnetic order, or give one to a crystal that really has none."], "values": {"formation_energy_with_its_atom_put_in_its_element_eV": 5.15, "element_as": "Co's fitted energy", "change_of_net_moment_muB": 5.0}, "structure": {"cell": {"a": 4.673, "c": 14.862}, "sites": [["Co", "6b", 0, 0, 0], ["C", "6a", 0, 0, 0.25], ["O", "18e", 0.275, 0, 0.25]], "relaxed_in": "r²SCAN+U (U = 2.3 eV on Co)", "starting_structure": "a measured one from the Crystallography Open Database"}, "ground_state": {"method": "r²SCAN+U", "program": "dft", "energy_above_hull_meV_per_atom": 0, "magnetic_order": "antiferromagnetic"}, "notes_on_the_results": {"notes": ["Relaxing moves the nearest atoms: 6 O by 0.15 Å outwards.", "The crystal's gap in r²SCAN+U is 3.24 eV, and the vacancy leaves 2.0 empty states about 0.2 eV above the valence band. Further empty levels lie down to about 0.1 eV under the conduction band, and its filled levels lie up to about 0.1 eV above the valence band.", "If Co's charge in the crystal is +2, as was assumed, its vacancy leaves two holes. A U can hold them on single atoms, so relaxations were started with them on chosen atoms, and with none chosen. In the lowest, no single atom with a U takes up much of them. Of the three starts, two ended in that state. The start on 1 Co at 3.7 Å and 1 Co at 4.7 Å ended with them partly on 1 Co at 3.7 Å, at about the same energy, and with a net moment of 3.0 μB in the cell against the lowest's 5.0. No start put a lone hole on a single anion. Other placements may be lower.", "A learned potential (PET-OMat) gave DFT its first guess, and found no other low minimum by pushing the atoms around this vacancy. Two further starting structures for DFT had a new bond between two of the vacancy's anions. Those gave no clearly lower form."]}, "run_times": {"this_property": ["The learned potential PET-OMat, relaxations of a supercell with a vacancy (129 atoms, 1 defect position): 1.8 min on 16 vCPUs (AMD EPYC).", "r²SCAN+U relaxation in a fixed cell, 10 runs (2×2×2 k-mesh, spin-polarised): from 1.8 min (129 atoms, 5 steps) to 26 min (129 atoms, 9 steps) on 16 vCPUs, summing to 1.7 h.", "r²SCAN+U single point, 2 runs (10 atoms, spin-polarised): 14 s (104 k-points) and 86 s (351 k-points) on 4 vCPUs.", "r²SCAN+U single point (129 atoms, 3×3×3 k-mesh, spin-polarised): 9.4 min on 16 vCPUs (Intel Xeon).", "Together these used 30 vCPU-hours.", "Its runs, timed or not, include those on the perfect crystal, but not any shared ones behind its element's energy."]}}